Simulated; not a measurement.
{"formula": "SmZn", "space_group": "Pm-3m", "property": "plasma frequency and Fermi velocity", "method": {"name": "r²SCAN", "program": "Our DFT code and BoltzTraP2 26.3.1", "known_error": "In our tests on 28 metals, its plasma frequencies missed the measured ones by 13% in the median and were mostly too high, most of all in the magnets Fe and FeSn, at 1.7 and 2.6 times the measured."}, "notes": ["BoltzTraP2 interpolated the bands from 168 irreducible k-points. The sums over the Fermi surface are at 300 K, without spin–orbit coupling. The plasma frequency is Drude's, unscreened. All electrons are taken to have one mean free path λ, which isn't calculated. Correlations that make electrons heavier are left out.", "These are the figures of the magnetic order that is given, and can change much with that order.", "The remaining notes are on the crystal's structure and ground state.", "Sm is calculated as trivalent, with its 4f electrons held in the core, so their moment and levels are left out. Its PAW file is pslibrary's, regenerated with an added f projector that was set by agreement with VASP."], "caution": "The crystal's structure or ground state is in some doubt; see the notes after the results.", "structure": {"cell": {"a": 3.619}, "sites": [["Sm", "1a", 0, 0, 0], ["Zn", "1b", 0.5, 0.5, 0.5]], "relaxed_in": "r²SCAN", "starting_structure": "a measured one from the Crystallography Open Database"}, "values": {"plasma_frequency_eV": 4.11, "rms_fermi_velocity_1e5_m_per_s": 3.71, "resistivity_times_mean_free_path_1e-16_ohm_m2": 12.8, "spin_polarisation_of_current_percent": -6}, "ground_state": {"method": "r²SCAN", "program": "our DFT code", "energy_above_hull_meV_per_atom": 0, "magnetic_order_without_4f_moments": "ferromagnetic", "kind_of_order_is_decided_in_this_method": false}, "notes_on_the_results": {"notes": ["The mean plasma frequency is 2.82 eV for the majority spin and 2.99 eV for the minority spin, which add in squares. In these sums the two spins have 0.62 and 0.50 states per eV and atom, with root-mean-square velocities of 3.42 and 4.03 × 10⁵ m/s. With one relaxation time, the current's spin polarisation is 6%, in favour of the minority spin.", "The remaining notes are on the crystal's structure and ground state.", "The magnetic order is undecided, since the lowest states are too close to rank with confidence. DFT often gives a metal weak moments, outside its 4f shells, that the real one lacks, so this one's may not be real."]}, "run_times": {"this_property": ["Our DFT code, r²SCAN single point with band energies, 3 runs (2 atoms, 4,394 k-points, spin-polarised): from 16 s (bands at 70 k-points) to 21 s (bands at 320 k-points) on 4 vCPUs (AMD EPYC), summing to 56 s.", "BoltzTraP2, band interpolation and Boltzmann transport, 2 runs (2 atoms, 6 bands): 12 s (70 irreducible k-points) and 14 s (168 irreducible k-points) on 4 vCPUs (Intel Xeon).", "Together these used 5.5 vCPU-minutes."]}}